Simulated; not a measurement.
{"material": "amorphous Ge₇₃Si₁₁Zn₁₀Ti₆ oxide", "nominal_atomic_percent": {"Ge": 25.17, "O": 65.52, "Si": 3.79, "Ti": 2.07, "Zn": 3.45}, "how_its_cells_were_made": "The learned potential PET-MAD-S 1.6 cooled 6 melts of about 100 atoms (starting temperature 3200 to 3900 K) at 71 to 85 K/ps, with its pressure corrected to DFT's, to 45% of their starting temperature, and then to 300 K in a few ps. VASP, in r²SCAN+rVV10 without spin, then relaxed each glass's atoms and volume at 0 K. Springs kept the hot anions from pairing. So fast a quench leaves more disorder than a real glass has, and the composition may really crystallise or unmix.", "cell": "Number 3 of 6. One cell's values scatter about the glass's.", "atoms_in_the_cell": {"Ge": 25, "O": 65, "Si": 4, "Ti": 2, "Zn": 3}, "structure": {"method": "A learned potential's quench, last relaxed in r²SCAN+rVV10 by our DFT code.", "cubic_cell_side_angstrom": 11.349, "positions_angstrom": {"Ge": [[11.15, 8.72, 2.35], [7.18, 0.86, 3.96], [5.51, 8.41, 1.29], [10.35, 0.32, 1.27], [2.77, 3.56, 2.63], [3.81, 0.96, 6.93], [0.88, 8.89, 8.66], [6.28, 4.14, 8.83], [10.27, 7.63, 10.91], [4.81, 10.6, 3.06], [9.73, 4.62, 5.06], [7.03, 1.64, 7.07], [6.95, 6.2, 4.79], [4.51, 1.66, 1.06], [8.35, 8.94, 3.49], [10.78, 0.48, 8.1], [4.63, 5.92, 2.56], [11.02, 6.75, 7.08], [3.46, 2.47, 9.62], [3.85, 9.47, 7.94], [8.21, 7.97, 6.98], [4.67, 6.3, 6.95], [11.3, 2.27, 6.08], [2.72, 3.77, 5.82], [6.85, 10.21, 8.84]], "O": [[1.07, 3.78, 6.45], [5.43, 6.81, 5.49], [2.73, 4.33, 4.2], [5.9, 2.4, 0.43], [0.4, 7.92, 10.0], [0.55, 1.85, 7.78], [3.51, 4.98, 6.78], [5.94, 9.27, 2.81], [5.54, 0.3, 4.26], [0.53, 1.95, 4.48], [8.05, 4.71, 4.56], [5.03, 3.0, 9.17], [7.16, 8.61, 8.21], [2.33, 3.77, 9.24], [8.41, 9.0, 1.72], [9.21, 9.0, 10.67], [9.73, 7.68, 7.81], [1.15, 3.11, 2.16], [3.2, 1.93, 11.25], [3.67, 10.6, 6.56], [3.16, 1.12, 8.55], [5.11, 10.27, 8.87], [10.41, 0.56, 6.37], [9.6, 6.08, 10.53], [1.42, 8.29, 2.83], [10.13, 8.78, 3.75], [2.43, 9.59, 8.94], [10.92, 3.39, 9.81], [0.92, 8.0, 7.12], [7.49, 0.0, 7.58], [8.2, 4.9, 1.49], [6.51, 9.03, 0.05], [10.81, 7.46, 1.21], [3.67, 7.13, 3.38], [10.29, 1.61, 2.44], [3.33, 9.85, 3.58], [5.63, 6.67, 1.33], [3.95, 7.76, 7.61], [7.36, 2.04, 2.73], [3.74, 8.67, 1.27], [7.59, 7.36, 3.65], [8.26, 10.81, 3.82], [8.3, 9.11, 5.65], [11.01, 1.09, 11.19], [7.42, 3.12, 7.89], [7.56, 10.83, 10.28], [2.95, 2.03, 5.84], [9.55, 1.25, 9.05], [5.78, 5.63, 8.1], [10.62, 6.07, 5.52], [0.01, 10.32, 1.62], [11.1, 10.24, 8.6], [10.47, 4.01, 3.59], [8.65, 11.3, 0.93], [4.83, 11.33, 1.46], [7.83, 1.5, 5.49], [3.81, 2.18, 2.6], [7.85, 6.4, 6.35], [8.87, 2.74, 11.18], [5.35, 1.72, 6.7], [7.06, 4.71, 10.24], [3.58, 4.8, 1.69], [0.2, 5.55, 8.23], [9.89, 3.33, 6.25], [5.83, 5.12, 3.59]], "Si": [[8.05, 9.74, 0.24], [2.99, 8.47, 2.74], [10.09, 2.12, 10.33], [11.28, 2.68, 3.14]], "Ti": [[0.73, 3.87, 8.48], [8.58, 4.71, 11.2]], "Zn": [[7.29, 3.96, 2.83], [7.53, 1.55, 0.72], [8.9, 10.9, 5.77]]}}, "density": {"method": "The volume that VASP's r²SCAN+rVV10 gave after the learned potential's quench.", "known_error": "It was 4% from the measured density (root mean square) in 45 oxide glasses and dense films.", "g_per_cm3": 3.7}, "thermal_conductivity": {"method": "Calculated by the harmonic theory of Allen and Feldman, in r²SCAN+rVV10 without spin, by our plane-wave PAW DFT code. That relaxed the cell's atoms again at its volume, to 0.003 eV/Å, and found its force constants by perturbation theory, at 500 eV and Γ. They were interpolated to 4×4×4 wavevectors, with the long-ranged forces of the Born charges. A mode's diffusivity sums its couplings to the others by the heat flux, and we gave that sum's delta function a Gaussian's standard deviation of 1.1 meV, which is four spacings of the lower half of the modes. The modes have Bose–Einstein statistics, and the structure is frozen at every temperature. Anharmonicity, the long free paths of sound waves, any electrons' heat and a film's interfaces are left out.", "known_error": "It usually reads low, and it failed its check on films. For about 55 bulk oxide glasses at room temperature, it gave a median 0.8 of the measured value, and 0.65 to 1.1 for eight in ten. About a quarter of those were measured as diffusivities, which we multiplied by our own heat capacities. For 19 oxide and nitride films the median was 0.8 too, but that range was 0.5 to 1.6, and it predicted the changes between one laboratory's films no better than assuming none. In–Zn and In–Ga–Zn oxides read 0.45 to 0.75, and no oxide of Hf or Zr could be checked. Other temperatures are nearly unchecked, and the cold values can be much lower still, as Si₃N₄'s was at 100 K.", "cautions": ["Some of these results are doubtful; see the notes after them."], "at_300_k_w_per_m_k": 0.646, "along_x_y_and_z_at_300_k_w_per_m_k": [0.648, 0.724, 0.567], "by_temperature_w_per_m_k": {"100 K": 0.41, "150 K": 0.513, "200 K": 0.574, "250 K": 0.616, "300 K": 0.646, "400 K": 0.686, "500 K": 0.711, "600 K": 0.726}, "notes_on_the_results": {"cautions": ["In this cell, some interpolated modes away from Γ are imaginary, and are left out."]}}, "dielectric_response": {"method": "Perturbation theory in r²SCAN+rVV10 by our DFT code, on a shifted 2×2×2 mesh, with the ions' part from the harmonic modes at Γ. One soft mode can dominate that part in a cell.", "known_error": "These weren't themselves checked against measurements. In 356 oxide cells both constants were a median 2% above those of a method in VASP, whose static constant erred by about 25% against measured oxides. That one was 1.6 to 1.8 times too high for five of nine films with much La or Zr, and only 0.4 to 0.6 of the four highest measured constants, those of Nb₂O₅, SrTa₂O₆, LaLuO₃ and a bismuth borate.", "electronic_dielectric_constant": 2.81, "static_dielectric_constant": 6.5, "mean_born_charges_e": {"Ge": 3.38, "O": -1.72, "Si": 3.37, "Ti": 3.94, "Zn": 2.11}}, "run_times": ["r²SCAN+rVV10 relaxation, perturbation theory with a field and Allen–Feldman sums in our DFT code (99 atoms): 589 s on 16 vCPUs (AMD EPYC)."]}